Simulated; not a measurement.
{"material": "amorphous La₂Hf₂O₇", "defect": "Mo in place of Hf", "method": "These results are calculated by density functional theory, in the hybrid HSE06 unless a key names another functional. The film is modelled by 6 periodic cells, with no surface, which were chosen from 8 for a low energy and a wide gap. First the learned potential PET-MAD-S 1.6 quenched them from the melt at about 80 K/ps, with springs to keep hot anions from pairing. r²SCAN then aged each by keeping whichever of over 100 local disturbances lowered it, and r²SCAN+rVV10 relaxed it to zero stress. Plain r²SCAN then relaxed its atoms once more. Each site is a random Hf atom of a cell. The film only relaxes about the defect, and isn't melted or annealed with it, so an impurity that was there during growth may be bonded otherwise. Our plane-wave PAW DFT code relaxed each charge at fixed volume and spin, first in r²SCAN (500 eV) from distorted starts and from the neighbouring charges' structures, and then in HSE06 (450 eV) from the best of those, at Γ. Spin–orbit coupling and zero-point motion are left out. Charged cells have Kumagai and Oba's correction, and vertical levels that of Gake et al., both in our own code, with the film's dielectric constants from perturbation theory in r²SCAN, at Γ in one to three of its cells.", "known_error": "In our tests, mostly on vacancies, H and main-group guests in oxides and nitrides, a site's thermodynamic level in HSE06 moved by 0.05 eV in VASP at the same structures (root mean square), by 0.2 in a cell four times as large, and by 0.2 with 60% more starts, which moved a mean of six sites by 0.1. Most hardly moved, and a few by 1 eV or more. Those starts moved HSE06's vertical levels by 0.4 eV, and formation energies in both HSE06 and r²SCAN by 0.2, apart from two sites in Si₃N₄. Where we compared them, HSE06's gaps of such cells lay from about 1.5 eV under measured ones (SiO₂ and AlN) to about 1 over (Nb₂O₅), so whether a level near an edge is in a real film's gap isn't settled.", "check_against_measurements": "In HSE06, eleven vertical levels in amorphous oxides were 0.9 eV from measured absorption, photoemission and detrapping energies (root mean square), which misses our bar of 0.6, though an absorption also has the attraction that these leave out. The error in a change was 1.2 eV, against 2.1 for predicting none. HSE06's thermodynamic levels in two silicate glasses failed against redox potentials in melts: under 80% of pairs were in order, and changes were worse than predicting none. A melt compensates each charge and these cells don't, and the errors follow the defect's charge, by about 1 eV for each unit.", "definitions": "A level is the Fermi level at which two relaxed charges are equal in energy, whatever barrier lies between them. A vertical level keeps the atoms of its first charge, and has no attraction between electron and hole. Each method's edges are its own highest filled and lowest empty levels of the same cell with nothing added. They can be tail states, and they and the film's own traps can lie on the miscoordinated atoms that a fast quench leaves. U is the level at which a charge gains an electron less that at which it loses one. It is given only at sites where every carrier is on or beside the defect, and the spin on the Mo changes in both steps with no bond between anions made or broken, so its mean needn't be the difference of the mean levels. A carrier counts as spread if under about half of it lies in a sphere of 15 atoms' volume. So small a cell can't hold a shallow, hydrogen-like state. A state with no unpaired electron is spin-restricted. Each method has its own state of each charge, which is the lowest that it found, except that one with a spread carrier has to be 0.7 eV lower to count, and one with a carrier trapped elsewhere 0.5 eV. Charges that weren't tried can be lower, as the film itself can trap further carriers. A bond is any contact within 0.45 Å of the covalent radii's sum that no third atom bridges at over 80°. Formation energies have the Fermi level at the method's own valence edge, and exchange atoms with bcc Mo and hcp Hf. They leave out what the glass itself gained, where undoing the defect shows a gain. If the Mo held all the change, its formal valence would be the charge plus 4. An atom's spin or share is that in its Voronoi cell.", "charges_tried": ["+2", "+1", "0", "−1"], "site": "5 of 6", "place_angstrom": [6.65, 6.74, 0.29], "bonds_of_the_Hf_that_was_there_in_r2scan": "O at 1.96, O at 1.98, O at 2.00, O at 2.04, O at 2.12, O at 2.41 Å", "the_host_cells_atoms_by_number_of_bonds_in_r2scan": {"Hf": {"5": 2, "6": 14, "7": 4}, "La": {"5": 2, "6": 7, "7": 5, "8": 5, "9": 1}, "O": {"3": 24, "4": 44, "5": 2}}, "structure_before_relaxing_made_from_the_r2scan_host": {"lattice_angstrom": [[11.899, -0.365, -0.231], [-0.368, 11.691, 0.046], [-0.236, 0.042, 11.936]], "positions_angstrom": {"Hf1": [4.36, 4.83, 10.42], "Hf2": [-0.36, 4.42, 7.81], "Hf3": [10.73, 1.44, 4.86], "Hf4": [8.72, 1.17, 11.61], "Hf5": [11.74, 10.72, 6.38], "Hf6": [5.4, 2.03, 7.09], "Hf7": [2.79, 7.73, 11.57], "Hf8": [5.61, 8.45, 5.95], "Hf9": [6.0, 10.25, 0.56], "Hf10": [6.5, 5.55, 7.18], "Hf11": [2.76, 11.02, 0.64], "Hf12": [8.7, 8.66, 7.18], "Hf13": [7.12, 3.21, 9.58], "Hf14": [0.74, 11.74, 2.92], "Hf15": [0.23, 8.79, 0.29], "Hf16": [10.09, 6.16, 1.78], "Hf17": [4.62, 1.49, 10.52], "Hf18": [5.5, 7.94, 9.35], "Hf19": [1.85, 5.92, 2.36], "La20": [-0.14, 8.06, 8.84], "La21": [0.71, 4.79, 11.11], "La22": [3.4, 2.8, 1.83], "La23": [7.31, 3.71, 1.19], "La24": [11.99, 7.3, 4.8], "La25": [2.93, 6.33, 7.58], "La26": [9.12, 5.72, 10.31], "La27": [10.98, 2.93, 1.85], "La28": [7.02, 1.03, 3.57], "La29": [3.44, -0.05, 5.24], "La30": [1.87, 1.81, 8.21], "La31": [3.19, 10.28, 8.99], "La32": [7.8, 8.74, 3.3], "La33": [9.36, 0.71, 7.9], "La34": [5.45, 5.25, 4.05], "La35": [9.36, 4.45, 4.96], "La36": [8.66, 9.44, 10.55], "La37": [0.07, 0.48, 10.92], "La38": [1.88, 3.38, 5.0], "La39": [3.7, 8.69, 3.12], "O40": [1.29, 7.78, 7.06], "O41": [9.64, 0.12, 10.1], "O42": [6.62, 1.69, 10.95], "O43": [0.68, 1.42, 6.04], "O44": [7.0, 8.5, 1.05], "O45": [8.78, 3.09, 10.68], "O46": [7.85, 4.75, 8.45], "O47": [10.32, 2.72, 6.73], "O48": [5.09, 5.92, 8.73], "O49": [0.65, 10.6, 4.66], "O50": [2.71, 0.61, 10.42], "O51": [10.71, 8.88, 6.57], "O52": [8.85, 2.06, 4.51], "O53": [3.42, 2.11, 6.47], "O54": [6.28, 10.62, 2.55], "O55": [11.52, 3.2, 4.21], "O56": [5.49, 9.63, 10.47], "O57": [7.5, 9.18, 5.56], "O58": [4.84, 6.54, 6.11], "O59": [4.14, 9.15, 0.79], "O60": [2.59, 5.08, 9.62], "O61": [9.22, 4.46, 2.61], "O62": [2.23, 7.07, 4.05], "O63": [4.69, 6.82, 11.15], "O64": [7.81, 10.96, 0.09], "O65": [1.83, 11.06, 7.26], "O66": [4.22, 9.64, 5.16], "O67": [-0.05, 6.1, 2.98], "O68": [11.06, 9.44, 10.42], "O69": [7.27, 1.94, 8.03], "O70": [8.5, 1.77, 1.54], "O71": [8.41, 5.88, 0.6], "O72": [2.38, 1.5, 3.67], "O73": [8.27, 10.13, 8.27], "O74": [9.85, 11.44, 5.93], "O75": [7.48, 5.72, 5.44], "O76": [6.91, 7.59, 7.59], "O77": [1.32, 3.99, 1.63], "O78": [6.42, 4.71, 10.98], "O79": [11.2, 5.35, 9.08], "O80": [2.66, 5.85, 12.44], "O81": [10.92, 1.37, 0.15], "O82": [5.02, 3.19, 9.2], "O83": [7.24, 7.44, 10.39], "O84": [5.66, 3.89, 6.37], "O85": [4.77, 9.0, 7.75], "O86": [11.01, 5.53, 6.2], "O87": [10.32, 7.76, 0.46], "O88": [5.79, 7.75, 3.93], "O89": [1.85, 9.72, 11.23], "O90": [11.32, 0.68, 3.07], "O91": [0.34, 10.52, 1.32], "O92": [1.78, 7.91, 1.48], "O93": [3.21, 4.65, 3.4], "O94": [5.77, 2.87, 2.82], "O95": [1.49, 4.3, 7.12], "O96": [9.46, 7.66, 8.78], "O97": [2.02, 0.97, 1.05], "O98": [0.25, 3.07, 9.37], "O99": [-0.05, 0.22, 8.43], "O100": [5.94, 5.64, 1.81], "O101": [0.79, 7.34, 10.96], "O102": [4.95, 0.15, 0.26], "O103": [3.96, 3.14, 11.55], "O104": [9.7, 7.32, 3.42], "O105": [10.92, 4.94, 0.22], "O106": [3.21, 7.97, 9.54], "O107": [2.75, 10.79, 2.68], "O108": [4.66, 0.71, 8.61], "O109": [5.71, 0.85, 5.55], "Mo110": [6.65, 6.74, 0.29]}}, "gap_in_hse06_ev": 5.45, "gap_in_r2scan_ev": 4.37, "levels": [{"charges": "+2/+1", "above_valence_edge_in_hse06_ev": 2.62, "below_conduction_edge_in_hse06_ev": 2.83, "above_valence_edge_in_r2scan_ev": 2.11}, {"charges": "+1/0", "above_valence_edge_in_hse06_ev": 3.21, "below_conduction_edge_in_hse06_ev": 2.24, "above_valence_edge_in_r2scan_ev": 2.62}, {"charges": "0/−1", "above_valence_edge_in_hse06_ev": 3.76, "below_conduction_edge_in_hse06_ev": 1.69, "above_valence_edge_in_r2scan_ev": 3.05}], "vertical_levels": [{"from_charge": "+2", "to_charge": "+1", "above_valence_edge_in_hse06_ev": 3.75, "below_conduction_edge_in_hse06_ev": 1.7}, {"from_charge": "+1", "to_charge": "+2", "above_valence_edge_in_hse06_ev": 1.48, "below_conduction_edge_in_hse06_ev": 3.97}, {"from_charge": "+1", "to_charge": "0", "above_valence_edge_in_hse06_ev": 4.34, "below_conduction_edge_in_hse06_ev": 1.11}, {"from_charge": "0", "to_charge": "+1", "above_valence_edge_in_hse06_ev": 2.05, "below_conduction_edge_in_hse06_ev": 3.4}, {"from_charge": "0", "to_charge": "−1", "above_valence_edge_in_hse06_ev": 4.83, "below_conduction_edge_in_hse06_ev": 0.62}, {"from_charge": "−1", "to_charge": "0", "above_valence_edge_in_hse06_ev": 2.67, "below_conduction_edge_in_hse06_ev": 2.78}], "u_by_charge_in_hse06_ev": {"+1": 0.58, "0": 0.56}, "states_in_hse06": [{"charge": "+2", "unpaired_electrons": 0, "lowest_of_the_charges_tried_at_fermi_levels": "below 2.62 eV", "formation_energy_in_r2scan_ev": 0.62, "correction_included_in_hse06_ev": 0.15, "bonds_of_the_added_Mo": "O at 1.77, O at 1.79, O at 1.81, O at 1.90, O at 1.96, O at 2.34 Å", "unpaired_electrons_tried_in_either_method": [0], "starts": {"HSE06": 1, "r²SCAN": 6}, "largest_force_ev_per_angstrom": 0.016, "relaxed_positions_of_atoms_that_moved_over_0.15_angstrom": {"O44": [6.87, 8.33, 1.02], "O63": [4.84, 6.84, 11.24], "O100": [5.94, 5.81, 1.62]}}, {"charge": "+1", "unpaired_electrons": 1, "carriers": "on or beside the defect", "lowest_of_the_charges_tried_at_fermi_levels": "above 2.62 eV and below 3.21 eV", "formation_energy_in_r2scan_ev": 2.73, "correction_included_in_hse06_ev": 0.0, "bonds_of_the_added_Mo": "O at 1.79, O at 1.89, O at 1.91, O at 1.99, O at 2.00, O at 2.18 Å", "atoms_with_most_spin": [{"atom": "Mo110", "spin": 0.74}], "unpaired_electrons_tried_in_either_method": [1], "starts": {"HSE06": 1, "r²SCAN": 7}, "largest_force_ev_per_angstrom": 0.034, "relaxed_positions_of_atoms_that_moved_over_0.15_angstrom": {"O44": [6.87, 8.36, 1.0], "O71": [8.39, 6.01, 0.69], "O100": [5.87, 5.77, 1.62]}}, {"charge": "0", "unpaired_electrons": 2, "carriers": "on or beside the defect", "lowest_of_the_charges_tried_at_fermi_levels": "above 3.21 eV and below 3.76 eV", "formation_energy_in_r2scan_ev": 5.35, "bonds_of_the_added_Mo": "O at 1.91, O at 1.93, O at 1.98, O at 1.99, O at 2.10, O at 2.21 Å", "atoms_with_most_spin": [{"atom": "Mo110", "spin": 1.47}, {"atom": "O44", "spin": 0.1, "from_the_added_atom_angstrom": 2.0, "bonds": "Mo at 1.99, Hf at 2.04, La at 2.35 Å"}, {"atom": "O100", "spin": 0.1, "from_the_added_atom_angstrom": 1.9, "bonds": "Mo at 1.93, La at 2.35, La at 2.48 Å"}], "unpaired_electrons_tried_in_either_method": [0, 2], "starts": {"HSE06": 1, "r²SCAN": 9}, "largest_force_ev_per_angstrom": 0.019, "relaxed_positions_of_atoms_that_moved_over_0.15_angstrom": {"La32": [7.71, 8.61, 3.23], "O44": [6.85, 8.39, 1.05], "Mo110": [6.66, 6.58, 0.25]}}, {"charge": "−1", "unpaired_electrons": 3, "carriers": "on or beside the defect", "lowest_of_the_charges_tried_at_fermi_levels": "above 3.76 eV", "formation_energy_in_r2scan_ev": 8.4, "correction_included_in_hse06_ev": 0.16, "bonds_of_the_added_Mo": "O at 1.99, O at 2.03, O at 2.07, O at 2.08, O at 2.11, O at 2.20 Å", "atoms_with_most_spin": [{"atom": "Mo110", "spin": 2.23}, {"atom": "O100", "spin": 0.12, "from_the_added_atom_angstrom": 2.1, "bonds": "Mo at 2.08, La at 2.24, La at 2.37 Å"}, {"atom": "O71", "spin": 0.12, "from_the_added_atom_angstrom": 2.0, "bonds": "Mo at 1.99, Hf at 2.02, La at 2.40, La at 2.50 Å"}, {"atom": "O63", "spin": 0.11, "from_the_added_atom_angstrom": 2.1, "bonds": "Mo at 2.07, Hf at 2.09, Hf at 2.15, Hf at 2.18 Å"}], "unpaired_electrons_tried_in_either_method": [1, 3], "starts": {"HSE06": 1, "r²SCAN": 9}, "largest_force_ev_per_angstrom": 0.043, "relaxed_positions_of_atoms_that_moved_over_0.15_angstrom": {"La32": [7.68, 8.53, 3.19], "O100": [6.08, 5.65, 1.94], "Mo110": [6.68, 6.59, 0.18]}}]}